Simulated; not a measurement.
{"formula": "B4C", "space_group": "R-3m", "property": "sound speeds, the Debye temperature, and rough estimates of the thermal conductivity", "method": {"name": "Christoffel's equation for sound, starting from the crystal as relaxed in BLYP", "program": "dft", "run_in": "BLYP", "by_quantity": ["Debye temperature, longitudinal speed of sound, transverse speed of sound: BLYP, from the elastic constants"], "in_general": "The elastic constants, from strained cells in the ground state's own method, give the speeds and the Debye temperature. Cahill's model gives the conductivity of a glass, and Slack's formula a rough one for the crystal, with no scattering calculated and the anharmonicity guessed from Poisson's ratio. In our test on 51 measured crystals, with r²SCAN's elastic constants, Slack's was typically off by a factor of 2.6, either way. The ground state's own program gives the stresses. Our own scripts fit the elastic constants to them, and apply the published formulas.", "caveats": ["This is the ideal B₁₂(CCC) structure that was first published. Real boron carbide has mostly B₁₁C icosahedra and C–B–C chains, and a model of that is calculated apart."]}, "structure": {"cell": {"a": 5.676, "c": 12.169}, "sites": [["B", "18h", 0.1081, 0.8919, 0.3862], ["B", "18h", 0.1666, 0.8334, 0.1405], ["C", "3a", 0, 0, 0], ["C", "6c", 0, 0, 0.1093]], "relaxed_in": "BLYP", "starting_structure": "a calculated one from the Materials Project"}, "values": {"longitudinal_sound_speed_of_a_polycrystal_in_km/s": 13.78, "shear_sound_speed_of_a_polycrystal_in_km/s": 8.72, "Debye_mean_of_the_sound_speeds_in_km/s": 9.57, "highest_sound_speed_in_any_direction_in_km/s": 14.62, "lowest_sound_speed_in_any_direction_in_km/s": 7.92, "acoustic_impedance_of_a_polycrystal_in_MRayl": 33.5, "Debye_temperature_from_the_elastic_constants_in_K": 1453, "least_lattice_thermal_conductivity_at_300_K_by_Cahill's_model_in_W/(m_K)": 1.86, "lattice_thermal_conductivity_at_300_K_by_Slack's_formula_in_W/(m_K)": 90.1}, "notes_on_the_results": {"notes": ["Sound, from the elastic constants by the DFT code's BLYP: in a polycrystal 13.78 km/s lengthwise and 8.72 in shear, from a bulk modulus of 215 GPa, a shear modulus of 185 GPa and a density of 2.43 g/cm³. Its acoustic impedance is 33.5 MRayl.", "The three waves' speeds in km/s are 14.20, 9.12 and 7.92 along a; 14.62, 7.98 and 7.98 along c. Over all directions they range from 7.92 to 14.62.", "Debye temperature: 1453 K, from a mean speed of 9.57 km/s, which is over the single crystal's directions and weights the slowest waves most.", "Cahill's model gives 1.86 W/(m K) at 300 K for the conductivity that its lattice would have as a glass, which is roughly the least that it could have.", "Slack's formula gives 90 W/(m K) at 300 K, for 15 atoms in the primitive cell and a Grüneisen parameter of 1.16, which is only guessed from Poisson's ratio, 0.17. No scattering of phonons was calculated."]}, "run_times": {"this_calculation": ["BLYP relaxation in a fixed cell for the elastic constants, 4 runs (15 atoms, 175 k-points, 5 steps): 5 to 26 s each on 16 vCPUs (Intel Xeon), summing to 52 s.", "BLYP relaxation in a fixed cell for the elastic constants (15 atoms, 175 k-points, 1 step): 3 s on 4 vCPUs (Intel Xeon).", "Together these used 14 vCPU-minutes."]}}